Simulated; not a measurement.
{"formula": "ZrSnS3", "space_group": "Pnma", "property": "relaxed structure and ground state", "method": {"name": "PBE", "program": "dft", "in_general": "The crystal is relaxed with density functional theory in a plane-wave PAW code, using PBE, a GGA functional, with spin. DFT starts from a learned potential's guess (PET-MAD or PET-OMat) where that lies near the starting structure, and from the starting structure too where the guess goes far. A few collinear magnetic orders are tried wherever a moment survives, and the relaxation keeps the starting symmetry unless such an order lowers it. All this is at 0 K, for perfectly ordered crystals, without zero-point energy, spin–orbit coupling, a Hubbard U or long-range dispersion forces."}, "structure": {"cell": {"a": 9.583, "b": 3.751, "c": 14.179}, "sites": [["Zr", "4c", 0.1568, 0.25, 0.0477], ["Sn", "4c", 0.0583, 0.25, 0.6668], ["S", "4c", 0.0112, 0.25, 0.8942], ["S", "4c", 0.1785, 0.25, 0.4931], ["S", "4c", 0.2636, 0.25, 0.2128]], "relaxed_in": "PBE", "starting_structure": "a measured one from the Crystallography Open Database", "before_relaxation": {"space_group": "Pnma", "cell": {"a": 9.188, "b": 3.717, "c": 13.839}, "sites": [["Zr", "4c", 0.1638, 0.25, 0.0495], ["Sn", "4c", 0.0367, 0.25, 0.6715], ["S", "4c", 0.0123, 0.25, 0.8924], ["S", "4c", 0.1682, 0.25, 0.4918], ["S", "4c", 0.2742, 0.25, 0.2166]]}}, "values": {"volume_Å3_per_atom": 25.48, "density_g_per_cm3": 3.99, "formation_energy_eV_per_atom": -1.134, "band_gap_eV": 1.06, "least_direct_gap_eV": 1.06, "magnetic_order": "none"}, "measured": ["Measured at 295 K: a = 9.188 Å, b = 3.717 Å and c = 13.839 Å (Meetsma et al., Acta Crystallographica C, 1993; COD 2001131). The relaxed volume is 7.8% larger. In the measured cell, the relaxed fractional coordinates put every atom within 0.21 Å of its measured place."], "notes_on_the_results": {"notes": ["Relaxed ZrSnS₃: space group Pnma, 20 atoms in the primitive cell, 25.48 Å³ per atom, 3.99 g/cm³", "Neighbours: Zr has 6 S at 2.55 to 2.61 Å [ZrS₆ octahedron, angles 86 to 94°]. Sn has 4 S (2 at 2.62, 1 at 2.72 and 1 at 3.26 Å) [SnS₄, all to one side, with angles of 81, 87, 91 and 163°; 2 more S at 3.72 Å]. S1 has 3 Zr (1 at 2.58 and 2 at 2.61 Å) and 1 Sn at 3.26 Å. S2 has 2 Zr at 2.57 Å and 1 Sn at 2.72 Å. S3 has 1 Zr at 2.55 Å and 2 Sn at 2.62 Å. The shortest Zr–Sn distance is 3.72 Å, Zr–Zr 3.75 Å and Sn–Sn 3.75 Å.", "The strongest bonds, judged by their lengths, form chains, and the shortest contact between those is Sn–S at 3.26 Å.", "DFT ends in this structure both from the starting structure and from a learned potential's guess.", "Formation energy: −1.134 eV per atom, from hcp Zr (space group P6_3/mmc), grey Sn (space group Fd-3m) and orthorhombic S₈ (space group Fddd).", "Magnetism: no moments survive from a start with parallel spins.", "Band gap (PBE): 1.06 eV, direct, at a point near k = (0.22, 0, 0). The conduction bands are as low at a point near k = (0.39, 0, 0), to within 0.01 eV. Here k is in the reciprocal axes of the conventional cell."]}, "run_times": {"this_calculation": ["PBE single point, 2 runs (20 atoms, 20 k-points, spin-polarised): 11 to 19 s each on 4 vCPUs (AMD EPYC).", "PBE relaxation, 2 runs (20 atoms, 20 k-points): 15 s (7 steps) and 37 s (9 steps) on 4 vCPUs (AMD EPYC).", "PBE relaxation (20 atoms, 72 k-points, 2 steps): 8 s on 16 vCPUs (AMD EPYC).", "PBE single point with band energies (20 atoms, 20 k-points, bands at 43 k-points): 7 s on 16 vCPUs (AMD EPYC).", "PBE single point with band energies, 2 runs (20 atoms, 20 k-points): 11 s (bands at 14 k-points) and 12 s (bands at 19 k-points) on 4 vCPUs (AMD EPYC).", "Together these used 11 vCPU-minutes."]}}